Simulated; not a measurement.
{"formula": "Ag2SiF7", "space_group": "C2/c", "property": "band gap and magnetic moments under pressure", "method": {"name": "r²SCAN+rVV10, from cells of slightly less and more volume with the shape and atoms relaxed, at 0 K", "program": "dft", "known_error": "In our tests of r²SCAN on nine mostly stiff crystals without moments, the gap's dE/d ln V was on average 1.0 eV from the measured one and its dE/dP 7 meV per GPa, though a soft crystal's error per GPa can be many times that, and those tests say nothing of a magnet's slopes."}, "notes": ["The remaining notes are on the crystal's structure and ground state.", "r²SCAN+rVV10 can choose the wrong magnetic order, or give one to a crystal that really has none."], "caution": "Some of these results are doubtful; see the notes after them.", "values": {"gap_slope_with_pressure_meV_per_GPa": null, "gap_slope_with_log_volume_eV": null, "least_direct_gap_slope_with_log_volume_eV": null, "log_moment_slope_with_log_volume": -0.15, "hydrostatic_bulk_modulus_GPa": 54.6}, "structure": {"cell": {"a": 11.412, "b": 7.179, "c": 7.616, "beta": 129.75}, "sites": [["Ag", "8f", 0.1943, 0.1586, 0.3079], ["Si", "4e", 0, 0.7374, 0.25], ["F", "4e", 0, 0.2461, 0.25], ["F", "8f", 0.1029, 0.086, 0.9497], ["F", "8f", 0.106, 0.4196, 0.956], ["F", "8f", 0.1215, 0.2493, 0.6954]], "relaxed_in": "r²SCAN+rVV10", "starting_structure": "a calculated one from the Alexandria database"}, "ground_state": {"method": "r²SCAN+rVV10", "program": "dft", "energy_above_hull_meV_per_atom": 74, "band_gap_eV": 0.41, "magnetic_order": "antiferromagnetic"}, "notes_on_the_results": {"notes": ["With 2% less and more volume (steps of 0.02 in ln V), and the shape and atoms relaxed, in the same magnetic order, the pressure changes by +1.24 and −0.94 GPa, which is a bulk modulus of 54.6 GPa. Each 1% of volume changes a by 0.18%, b by 0.44% and c by 0.20%, and the angles too.", "The r²SCAN+rVV10 gap changes by 0 meV when squeezed and by +14 meV when stretched. Those make no single slope. The squeezed side alone gives a dE/d ln V of 0.02 eV and the stretched side 0.72, and neither counts as a result.", "The least direct gap changes by 0 meV when squeezed and by +14 meV when stretched. Those make no single slope. The squeezed side alone gives a dE/d ln V of 0.02 eV and the stretched side 0.72, and neither counts as a result.", "The integral of the spin density's size, which is 0.09 μB per atom, changes by +0.03% when squeezed and by −0.59% when stretched, so d ln m/d ln V is −0.15.", "The remaining notes are on the crystal's structure and ground state.", "The crystal's strongest bonds, judged by their lengths, formed layers before its relaxation, and now form a three-dimensional network.", "In r²SCAN+rVV10, a gap as narrow as this crystal's is often half the real one, or less."]}, "run_times": {"this_property": ["r²SCAN+rVV10 relaxation in a fixed cell, 9 runs (40 atoms, 80 k-points, spin-polarised): from 47 s to 3.1 min (both of those: 6 steps) on 16 vCPUs, summing to 16 min.", "r²SCAN+rVV10 single point with band energies, 3 runs (40 atoms, 80 k-points, spin-polarised): from 29 s to 51 s (both of those: bands at 34 k-points) on 16 vCPUs, summing to 2.0 min.", "Together these used 4.9 vCPU-hours."]}}